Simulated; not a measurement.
{"formula": "Ba2AlSn2", "space_group": "Ibam", "property": "plasma frequency and Fermi velocity", "method": {"name": "r²SCAN", "program": "The DFT code and BoltzTraP2 26.3.1", "known_error": "In our tests on 28 metals, its plasma frequencies missed the measured ones by 13% in the median and were mostly too high, most of all in the magnets Fe and FeSn, at 1.7 and 2.6 times the measured."}, "notes": ["BoltzTraP2 interpolated the bands from 258 irreducible k-points. The sums over the Fermi surface are at 300 K, without spin–orbit coupling. The plasma frequency is Drude's, unscreened. All electrons are taken to have one mean free path λ, which isn't calculated. Correlations that make electrons heavier are left out."], "values": {"plasma_frequency_eV": 2.65, "rms_fermi_velocity_1e5_m_per_s": 4.44, "resistivity_times_mean_free_path_1e-16_ohm_m2": 32.6, "lowest_plasma_frequency_eV": 1.28, "highest_plasma_frequency_eV": 3.75, "resistivity_times_mean_free_path_along_best_axis_1e-16_ohm_m2": 17.3, "resistivity_times_mean_free_path_along_worst_axis_1e-16_ohm_m2": 116}, "structure": {"cell": {"a": 7.413, "b": 14.603, "c": 6.922}, "sites": [["Ba", "8j", 0.1981, 0.3609, 0], ["Al", "4a", 0, 0, 0.25], ["Sn", "8j", 0.2038, 0.1083, 0]], "relaxed_in": "r²SCAN", "starting_structure": "a calculated one from the Alexandria database"}, "ground_state": {"method": "r²SCAN", "program": "dft", "energy_above_hull_meV_per_atom": 65, "magnetic_order": "none"}, "notes_on_the_results": {"notes": ["The plasma frequency is 3.75 eV along c, 2.31 along a and 1.28 along b, with a root mean square of 2.65. On their own k-mesh, these sums have 0.51 states per eV and atom at the Fermi level.", "The resistivity times λ is 17.3 × 10⁻¹⁶ Ω m² along c, 39.1 along a and 116 along b, with a harmonic mean of 32.6."]}, "run_times": {"this_property": ["r²SCAN single point with band energies, 5 runs (10 atoms, 128 k-points): from 8 s (bands at 40 k-points) to 25 s (bands at 320 k-points) on 16 vCPUs (AMD EPYC), summing to 88 s.", "BoltzTraP2, band interpolation and Boltzmann transport, 3 runs (10 atoms, 4 bands): from 2 s (258 irreducible k-points) to 3 s (110 irreducible k-points) on 4 vCPUs (AMD EPYC), summing to 8 s.", "Together these used 24 vCPU-minutes."]}}